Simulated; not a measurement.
{"formula": "Li2ReH9", "space_group": "Cm", "property": "refractive index and optical absorption", "method": {"name": "r²SCAN by independent particles, moved to HSE06's gap, without excitons, local fields, phonons or spin–orbit coupling", "program": "dft", "known_error": "In our tests on 54 crystals with direct gaps over 1.2 eV, it missed the refractive index measured below the gap by 3% on average, while Abbe numbers were about a quarter too high, and absorption near the edge was often only half the measured."}, "notes": ["If p, d or f levels of Re form a band edge, spin–orbit coupling mixes them, which can brighten a weak or forbidden transition, though not one that parity forbids, and can shrink the spread between polarisations.", "Coordinates of k are in the reciprocal axes of the conventional cell.", "The remaining notes are on the crystal's structure and ground state.", "The gap in r²SCAN is typically 20 to 30% too narrow, by our tests.", "With spin–orbit coupling a gap in r²SCAN is usually too narrow, so it needn't be nearer the real one than the gap without."], "caution": "Some of these results are doubtful; see the notes after them.", "values": {"refractive_index_at_long_wavelengths": 1.86, "electronic_permittivity": 3.45, "refractive_index_at_589_nm": 1.89, "refractive_index_at_589_nm_by_polarisation": {"at 30° from c": 1.87, "at 36° from a": 1.89, "along b": 1.91}, "birefringence_at_long_wavelengths": 0.033, "birefringence_at_589_nm": 0.036, "abbe_number": 38, "onset_of_direct_absorption_at_1_per_μm_eV": 6.06, "onset_above_band_gap_eV": 0.3, "onset_of_direct_absorption_at_10_per_μm_eV": 6.58, "direct_absorption_at_589_nm_per_μm": 0, "efficiency_of_an_ideal_solar_cell_0.5_μm_thick_by_direct_absorption_percent": 0.0}, "structure": {"cell": {"a": 8.562, "b": 13.771, "c": 5.004, "beta": 95.92}, "sites": [["Li", "2a", 0, 0, 0], ["Li", "2a", 0.3227, 0, 0.4579], ["Li", "4b", 0.0694, 0.2846, 0.8507], ["Li", "4b", 0.2686, 0.3656, 0.3695], ["Re", "2a", 0.6459, 0, 0.8486], ["Re", "4b", 0.1237, 0.1711, 0.3602], ["H", "2a", 0.4517, 0, 0.8373], ["H", "2a", 0.7816, 0, 0.6224], ["H", "2a", 0.7811, 0, 0.1213], ["H", "4b", 0.0683, 0.4248, 0.6016], ["H", "4b", 0.0739, 0.4247, 0.0731], ["H", "4b", 0.0541, 0.2839, 0.3341], ["H", "4b", 0.1674, 0.0946, 0.6208], ["H", "4b", 0.1754, 0.0881, 0.1357], ["H", "4b", 0.2237, 0.2388, 0.6041], ["H", "4b", 0.2254, 0.232, 0.14], ["H", "4b", 0.2492, 0.3965, 0.8629], ["H", "4b", 0.3143, 0.1481, 0.3979], ["H", "4b", 0.4864, 0.3174, 0.0919], ["H", "4b", 0.486, 0.3104, 0.5751], ["H", "4b", 0.4981, 0.4215, 0.356]], "relaxed_in": "r²SCAN", "starting_structure": "a guess, made by putting other elements into another crystal's structure, and relaxing or resizing it with learned potentials"}, "ground_state": {"method": "r²SCAN", "program": "dft", "energy_above_hull_meV_per_atom": 0, "magnetic_order": "none"}, "notes_on_the_results": {"notes": ["Every transition is moved up by 0.72 eV, which makes the least direct gap 5.79 eV, as in HSE06. The band gap in HSE06 is 5.76 eV, and without phonons nothing is absorbed between the two.", "The transition across r²SCAN's least direct gap, at the zone-boundary point k = (0, 1, 0.5), is forbidden or nearly so: its Kane energy 2|p|²/m is under 0.01 eV. The first transition at that point whose mean Kane energy is 1 eV or more lies 1.59 eV higher.", "Some polarisation reaches 1 per μm at 5.96 eV, and at 6.15 eV all of them do, a spread of 0.19 eV. The first polarisation lies along b and the last at 25° from a, 90° apart.", "Up to 13 eV, the mean ε₂, smoothed by 0.1 eV, has a peak of 6.7 at 8.3 eV.", "Spin–orbit coupling, which is left out, narrows the least direct gap by 0.08 eV, and may move the onsets by as much.", "The onsets share the error of HSE06's gap. In our tests on crystals other than halides to which it gave 4 to 6 eV, HSE06 missed 14 measured band gaps by 0.4 eV on average, nearly always too narrow, and 28 edges of absorption by as much, either way.", "The remaining notes are on the crystal's structure and ground state.", "The crystal's relaxation moved far from the starting structure."]}, "run_times": {"this_property": ["HSE06 single point with band energies (36 atoms, 24 k-points, bands at 4 k-points): 15 s on 16 vCPUs (AMD EPYC).", "r²SCAN single point with independent-particle optics (36 atoms, 60 k-points, 138 bands, k·p interpolation between the k-points): 26 s on 16 vCPUs (AMD EPYC).", "r²SCAN single point with independent-particle optics (36 atoms, 60 k-points, 1 k-point for the optics, 70 empty bands): 16 s on 16 vCPUs (Intel Xeon).", "Together these used 15 vCPU-minutes."]}}